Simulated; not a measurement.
{"formula": "MgF2", "space_group": "P4_2/mnm", "property": "the electronic and static permittivities, Born charges and optical vibrations at Γ", "method": {"name": "the dielectric response, starting from the crystal as relaxed in r²SCAN+D3", "program": "our DFT code", "run_in": "r²SCAN+D3", "as_run": ["Our DFT code calculated the response to a field and the vibrations at Γ by perturbation theory in r²SCAN+D3, for the relaxed crystal."], "by_quantity": ["birefringence: r²SCAN+D3, of the electrons alone, at long wavelengths; in size", "refractive index: r²SCAN+D3, of the electrons alone, at long wavelengths"], "in_general": "Perturbation theory gives the electronic permittivity and, except in most magnets, the Born charges. Where it can't take the ground state's functional, another stands in. Harmonic vibrations give the ions' part. Against measurements, r²SCAN's electronic permittivity was typically 5% off (HSE06's 2%), at worst 31% high or 66% low, and the top frequency 3%. Across 120 crystals, r²SCAN's static permittivity was typically 4% off below 20, and 21% above. Our DFT code gives the electrons' response and force constants. A repeat uses VASP. Our own scripts take slopes where runs give only forces or Berry phases, impose symmetry and sum rules, find the modes, and apply Gonze and Lee's formulas."}, "notes": ["Our DFT code calculated the response to a field and the vibrations at Γ by perturbation theory in r²SCAN+D3, for the relaxed crystal."], "values": {"electronic_permittivity": 1.95, "static_permittivity": 5.1, "refractive_index": 1.398, "birefringence": 0.012, "lowest_optical_vibration_at_Γ_in_cm⁻¹": 80, "highest_vibration_at_Γ_without_the_longitudinal_shift_in_cm⁻¹": 525, "highest_vibration_at_Γ_with_the_longitudinal_shift_in_cm⁻¹": 632}, "structure": {"cell": {"a": 4.606, "c": 3.038}, "sites": [["Mg", "2a", 0, 0, 0], ["F", "4f", 0.3028, 0.3028, 0]], "relaxed_in": "r²SCAN+D3", "starting_structure": "a measured one from the Crystallography Open Database"}, "notes_on_the_results": {"notes": ["Electronic permittivity ε∞, with the ions held: 1.94 in the plane of a and b and 1.98 along c, with a mean of 1.95. Well below the gap and above the vibrations, the mean gives a refractive index of 1.398, and the birefringence is 0.012, with the higher index for a field along c.", "Born charges in e, as means over directions: Mg +2.00, F −1.00 (principal values −1.19, −1.03 and −0.79).", "Static permittivity, with the ions free and the cell held: 5.32 in the plane of a and b and 4.53 along c, with a mean of 5.06. Of the 3.10 that the ions add to the mean, 1.39 comes from the vibration at 246 cm⁻¹ (kinetic energy 72% F and 28% Mg), 0.85 from that at 415 cm⁻¹ (61% Mg and 39% F) and 0.80 from that at 471 cm⁻¹ (66% F and 34% Mg). The polar vibrations' mean frequency, weighted by what each adds and taken over inverse squares, is 312 cm⁻¹.", "Optical vibrations at Γ, without the longitudinal shift, in cm⁻¹: 80, 207, 246* (×2), 301, 303 (×2), 415*, 421, 423* (×2), 439, 471* (×2), 525. Those marked * are infrared-active. The lowest one's kinetic energy is 100% F, and the highest one's 100% F. With the field that a long polar wave brings, the highest frequency in any direction is 632 cm⁻¹, and that vibration's kinetic energy is 53% Mg and 47% F."]}, "run_times": {"this_calculation": ["Our DFT code, r²SCAN+D3 DFPT Γ-point phonons, permittivity and Born charges with their ground state (6 atoms, 128 k-points): 43 s on 4 vCPUs (Intel Xeon)."]}}